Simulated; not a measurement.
{"formula": "Ba2GaBiO", "space_group": "P2_1/m", "property": "electric field gradients and quadrupole couplings", "method": {"name": "r²SCAN+rVV10", "program": "dft", "known_error": "In our tests on 74 crystals, 83 quadrupole couplings of various elements lay typically 10% from the measured ones, and within 25% four times in five, though small ones can be far off."}, "notes": ["The gradients are for atoms at rest. Vzz is the tensor's principal value of largest size. A coupling is the size of eQVzz/h, for the isotope's tabulated quadrupole moment Q (Stone, IAEA, INDC(NDS)-0833, 2021, and for Bi arXiv:2503.19488). A site's number counts its element's sites in the structure's order. The gradients are calculated with harder PAW data than usual, which can change the gradients at elements other than Bi by about a tenth.", "Spin–orbit coupling is left out, which can move the gradients at and beside Bi. In our tests it moved some heavy elements' by next to nothing, and Bi's in Bi₂Se₃ by over half.", "The remaining notes are on the crystal's structure and ground state.", "Without spin–orbit coupling, the gap in r²SCAN+rVV10 of a compound of Pb, Bi or Po can be far wider than the real one, as it is in PbTe and Bi₂Te₃."], "structure": {"cell": {"a": 6.906, "b": 4.588, "c": 10.061, "beta": 104.83}, "sites": [["Ba", "2e", 0.1881, 0.25, 0.4097], ["Ba", "2e", 0.7008, 0.25, 0.9079], ["Ga", "2e", 0.646, 0.25, 0.3264], ["Bi", "2e", 0.1723, 0.25, 0.7903], ["O", "2e", 0.3727, 0.25, 0.2243]], "relaxed_in": "r²SCAN+rVV10", "starting_structure": "a calculated one from the Alexandria database"}, "values": {"sites": {"Ba1": {"Vzz_1e21_V_per_m2": -8.88, "asymmetry": 0.3, "isotope": "137Ba", "quadrupole_coupling_size_MHz": 50.7, "highest_NQR_line_MHz": 25.7}, "Ba2": {"Vzz_1e21_V_per_m2": -15.6, "asymmetry": 0.54, "isotope": "137Ba", "quadrupole_coupling_size_MHz": 89.3, "highest_NQR_line_MHz": 46.7}, "Ga": {"Vzz_1e21_V_per_m2": -10.7, "asymmetry": 0.23, "isotope": "69Ga", "quadrupole_coupling_size_MHz": 44.4, "highest_NQR_line_MHz": 22.4}, "Bi": {"Vzz_1e21_V_per_m2": -40.1, "asymmetry": 0.26, "Vzz_axis": "at 88° to its shortest bond (to Ga)", "isotope": "209Bi", "quadrupole_coupling_size_MHz": 409, "highest_NQR_line_MHz": 67.9}, "O": {"Vzz_1e21_V_per_m2": 5.14, "asymmetry": 0.31, "isotope": "17O", "quadrupole_coupling_size_MHz": 3.18, "highest_NQR_line_MHz": 0.937}}}, "ground_state": {"method": "r²SCAN+rVV10", "program": "dft", "energy_above_hull_meV_per_atom": 68, "magnetic_order": "none"}, "notes_on_the_results": {"notes": ["By Löwdin's projections, Bi's p orbital along the axis of Vzz holds 1.37 electrons, and the two across it 1.18 each on average. These counts move charge from anions to cations, so they compare only between sites with like neighbours, and to about 0.03 electron. In our tests an imbalance of under 0.2 electron followed the gradient poorly."]}, "run_times": {"this_property": ["r²SCAN+rVV10 single point with electric field gradients (10 atoms, 120 k-points, 800 eV cutoff): 1.9 min on 4 vCPUs (AMD EPYC).", "r²SCAN+rVV10 single point (10 atoms, 120 k-points): 37 s on 4 vCPUs (AMD EPYC).", "Together these used 10 vCPU-minutes."]}}